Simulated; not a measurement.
{"formula": "Ba4Ta3VO12", "space_group": "Im-3m", "property": "band gap", "method": {"name": "HSE06, without phonons or spin–orbit coupling", "program": "dft", "known_error": "In our tests HSE06 and r²SCAN disagreed on which magnets are half-metals, as on Co₂MnSi and Co₂FeSi, and we have no test of one spin's gap against measurement."}, "notes": ["HSE06 exaggerates a metal's splitting of the spins, and can make a half-metal of one that really has no such gap, or no moments.", "The calculation keeps the crystal's symmetry, so it could miss a gap that needs orbitals or charges to order, or atoms to pair.", "The remaining notes are on the crystal's structure and ground state.", "r²SCAN+U can choose the wrong magnetic order, or give one to a crystal that really has none."], "caution": "Some of these results are doubtful; see the notes after them.", "values": {"band_gap_eV": 0.0, "gap_of_one_spin_eV": 1.92, "sizes_of_the_largest_moments_within_atomic_spheres_μB": {"V": 2.07}}, "structure": {"cell": {"a": 8.18}, "sites": [["Ba", "8c", 0.25, 0.25, 0.25], ["Ta", "6b", 0, 0.5, 0.5], ["V", "2a", 0, 0, 0], ["O", "12d", 0.25, 0, 0.5], ["O", "12e", 0.2597, 0, 0]], "relaxed_in": "r²SCAN+U (U = 1 eV on V)", "starting_structure": "a calculated one from the Alexandria database"}, "ground_state": {"method": "r²SCAN+U", "program": "dft", "energy_above_hull_meV_per_atom": 29, "band_gap_eV": 0.0, "band_gap_with_spin_orbit_eV": 0.0, "magnetic_order": "ferromagnetic"}, "notes_on_the_results": {"notes": ["Those differ slightly, which adds to the error of any difference between the runs, and can by itself fail a check.", "It is a half-metal in HSE06: the majority spin has a gap of 1.92 eV, with the Fermi level about 1.4 eV above the gap's lower edge.", "In r²SCAN+U it is a half-metal too.", "The remaining notes are on the crystal's structure and ground state.", "The V ions lie on a symmetry axis and, by a rough count from the net moment, may have their d level partly filled. Uniform strains that split it led to no clearly lower state, but no run started from a Jahn–Teller distortion that alternates from ion to ion. So r²SCAN+U could have missed a gap that needs such a distortion, or an order of the orbitals or charges.", "The ground state's Fermi level lies about 0.6 eV above a gap of about 0.4 eV, with 1 electron between them for every 20 atoms.", "The crystal comes out as a metal with its U, which suits insulators: a U favours moments, and an order of charges or orbitals that would open a gap can be missed."]}, "run_times": {"this_property": ["HSE06 single point with band energies (20 atoms, 4×4×4 k-mesh, bands at 2 k-points, spin-polarised): 60 s on 16 vCPUs (AMD EPYC).", "HSE06 single point with band energies (20 atoms, 4×4×4 k-mesh, bands at 2 k-points, spin-polarised): 61 s on 32 vCPUs (AMD EPYC).", "PBEsol+U single point (20 atoms, 2×2×2 k-mesh, spin-polarised): 6 s on 4 vCPUs (AMD EPYC).", "PBEsol+U search for the lowest filling of the orbitals (20 atoms, 2×2×2 k-mesh, spin-polarised, light settings): 2.1 min on 4 vCPUs (AMD EPYC).", "PBEsol+U single point (20 atoms, 2×2×2 k-mesh, spin-polarised): 8 s on 4 vCPUs (AMD EPYC).", "Together these used 58 vCPU-minutes."]}}